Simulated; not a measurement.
{"material": "amorphous Ge₃₉As₂₄Se₃₇", "family": "selector and phase-change alloys", "design": {"base": "Ge", "second": "Se", "second_percent": 37, "third": "As", "third_percent": 24, "fourth": null, "fourth_percent": 0}, "nominal_atomic_percent": {"As": 24.0, "Ge": 39.0, "Se": 37.0}, "method": "One cell of this glass, which learned potentials quenched from the melt and DFT then relaxed. One cell's values scatter about the glass's. The melts were cooled under a load, which was chosen to bring six trial glasses near their measured densities. So fast a quench leaves more disorder than a real glass has, and the composition may really crystallise or unmix. VASP then calculated the cells in r²SCAN+rVV10 at one k-point, without spin. A cell counts as relaxed if no force is over 0.15 eV/Å. A learned potential proposes how the ions follow a strain or a field, and directions in which it slides are pinned. That can leave one cell's modulus a fifth too high. The moduli are Voigt's averages, an upper bound. Neighbours are counted within 0.4 Å of the sum of their covalent radii but not across four-membered rings, and their means are over the atoms. The mean bond length averages each kind of bond's median. The formation energy is from the elements' crystals and molecules, whose runs had their own cutoff and k-meshes, with no correction. The electrons' responses are plain r²SCAN's. The spectrum is of independent electrons on a finer mesh, with the empty bands raised by HSE06's shift. Tauc's line is fitted where α is 100,000 to 400,000 per cm. The index is at 1550 nm, from that spectrum alone. The index leaves out the defects' absorption, below the Tauc gap or under 0.25 eV in r²SCAN. A nearly gapless cell's index can be a fifth from the others'.", "check_against_measurements": {"summary": "Against measurements on chalcogenide films and glasses, this method's mean error, and its root-mean-square error in a change, were: density 3% low and 4% (32 cases, and 1 with no value); Young's modulus 14% low and 20% (32 cases); index 7% high and 11% (18 cases); dielectric constant κ 4% high and 24% (8 cases, and 2 with no value); Tauc gap 22% low and 29% (27 cases). Over amorphous materials of all sorts, they were 1% high and 2% for 50 bond lengths, and 1% high and 13% for 53 coordination numbers. Between like materials the Tauc gap did no better than predicting no change. There were too few cases to judge dielectric constant κ. No formation energy or thermal conductivity was compared.", "properties": {"density": {"bar": "met", "least_change_taken_as_resolved": "10%"}, "Young's modulus": {"bar": "missed, with an error in a change of 20%, against a bar of 13% and 44% for predicting no change", "least_change_taken_as_resolved": "22%"}, "refractive index": {"bar": "missed, with an error in a change of 11%, against a bar of 3.5% and 22% for predicting no change", "least_change_taken_as_resolved": "13%"}, "mean bond length": {"bar": "missed, with an error in a change of 2.7% among films, against a bar of 2% and 22% for predicting no change", "least_change_taken_as_resolved": "4%"}, "mean coordination number": {"bar": "missed, with an error in a change of 13% (15% among films), against a bar of 10% and 69% for predicting no change", "least_change_taken_as_resolved": "17%"}}, "failed": {"Tauc gap, between like materials": "an error in a change of 29%, against a bar of 9% and 24% for predicting no change"}}, "atoms_in_the_cell": {"As": 24, "Ge": 39, "Se": 37}, "density_g_per_cm3": 4.882, "youngs_modulus_gpa": 35.36, "mean_coordination": 3.06, "mean_bond_length_angstrom": 2.459, "formation_energy_ev_per_atom": -0.059, "static_dielectric_constant": 23.072, "refractive_index": 4.085, "tauc_gap_ev": 0.586, "bulk_modulus_gpa": 27.889, "shear_modulus_gpa": 13.72, "electronic_dielectric_constant": 13.24, "hse06_gap_between_levels_at_gamma_ev": 0.942, "failures": [], "structure_from_the_learned_potential": {"cubic_cell_side_angstrom": 13.759, "positions_angstrom": {"As": [[12.556, 4.509, 12.696], [10.195, 10.43, 7.065], [0.309, 0.99, 3.379], [4.067, 10.071, 5.018], [0.116, 10.729, 12.233], [6.727, 6.944, 5.932], [8.494, 7.445, 4.282], [6.089, 13.668, 5.251], [9.228, 11.768, 3.707], [10.186, 2.618, 0.192], [8.52, 13.738, 5.063], [1.284, 6.053, 10.011], [7.69, 10.631, 7.715], [0.645, 8.646, 13.451], [7.482, 7.248, 10.187], [11.779, 7.755, 10.812], [5.474, 13.24, 2.844], [8.302, 1.319, 1.246], [6.815, 3.658, 4.07], [4.005, 6.878, 12.045], [7.35, 6.948, 1.005], [10.833, 13.617, 6.984], [12.752, 6.288, 9.059], [10.269, 8.056, 7.835]], "Ge": [[0.514, 2.853, 12.104], [11.767, 4.433, 10.342], [3.498, 12.083, 3.712], [2.136, 8.572, 10.134], [2.417, 9.322, 1.403], [13.655, 6.606, 11.916], [8.029, 13.158, 9.615], [12.518, 8.386, 1.345], [0.135, 8.36, 4.389], [12.239, 5.951, 2.195], [11.476, 0.764, 10.658], [2.124, 10.498, 6.53], [10.245, 6.705, 5.797], [6.245, 11.207, 5.668], [7.81, 8.127, 7.846], [5.53, 5.682, 13.696], [12.402, 1.485, 5.243], [8.569, 1.969, 3.656], [4.741, 4.539, 8.597], [7.551, 4.622, 6.224], [13.377, 9.485, 10.08], [11.546, 11.028, 12.929], [8.732, 3.985, 12.492], [6.825, 0.053, 13.217], [1.839, 3.021, 7.325], [4.902, 10.958, 9.329], [4.334, 13.55, 12.829], [9.241, 12.786, 1.464], [4.105, 0.747, 10.48], [1.347, 2.638, 9.767], [1.571, 3.146, 4.007], [10.126, 4.648, 1.698], [1.879, 13.624, 4.825], [11.53, 10.965, 9.163], [2.487, 0.669, 0.829], [2.052, 5.358, 0.552], [5.132, 6.652, 9.852], [4.988, 9.1, 12.496], [8.057, 5.442, 2.888]], "Se": [[8.045, 1.066, 11.475], [12.514, 2.526, 9.133], [10.572, 9.1, 0.213], [0.718, 8.53, 6.662], [9.39, 4.286, 10.214], [0.445, 11.971, 5.738], [3.919, 11.221, 11.793], [0.234, 4.305, 2.031], [4.025, 8.172, 8.448], [13.285, 0.8, 12.51], [3.14, 1.286, 6.313], [5.527, 13.52, 8.823], [10.068, 11.402, 11.045], [1.938, 11.593, 1.938], [4.162, 5.233, 1.837], [12.585, 9.899, 3.205], [10.901, 2.549, 3.506], [2.054, 7.656, 3.142], [1.872, 0.281, 9.817], [6.377, 3.686, 12.651], [9.323, 1.159, 8.279], [11.509, 12.778, 0.787], [7.17, 10.558, 3.534], [7.772, 11.662, 13.738], [9.262, 6.18, 13.485], [13.643, 3.563, 6.016], [12.444, 6.341, 4.625], [3.898, 3.22, 10.399], [2.526, 3.033, 13.374], [6.598, 3.255, 7.918], [9.905, 4.521, 6.679], [4.243, 1.523, 2.381], [7.177, 9.263, 11.499], [12.578, 13.109, 8.726], [3.103, 5.01, 6.928], [4.816, 9.207, 1.124], [2.439, 11.132, 8.777]]}}, "structure_relaxed_by_dft": {"cubic_cell_side_angstrom": 13.696, "positions_angstrom": {"As": [[12.376, 4.553, 12.674], [10.215, 10.585, 6.939], [0.537, 1.032, 2.958], [4.097, 9.915, 4.964], [0.119, 10.583, 12.251], [6.689, 7.083, 5.837], [8.487, 7.509, 4.209], [6.002, 13.641, 5.256], [9.284, 11.829, 3.834], [10.197, 2.658, 0.306], [8.44, 0.075, 5.148], [1.116, 5.994, 10.124], [7.74, 10.715, 7.675], [0.479, 8.506, 13.522], [7.416, 7.133, 9.951], [11.632, 7.782, 10.64], [5.53, 13.174, 2.801], [8.37, 1.332, 1.368], [6.814, 3.746, 3.95], [3.99, 7.004, 11.985], [7.416, 7.119, 0.791], [10.519, 13.553, 6.951], [12.599, 6.24, 8.959], [10.293, 8.11, 7.687]], "Ge": [[0.384, 2.878, 12.157], [11.63, 4.43, 10.308], [3.566, 11.811, 3.459], [2.021, 8.375, 10.171], [2.83, 8.635, 1.296], [13.388, 6.717, 11.972], [7.745, 12.949, 9.807], [12.274, 8.32, 1.366], [0.13, 8.265, 4.468], [12.139, 5.935, 2.231], [11.244, 0.694, 10.424], [2.083, 10.434, 6.412], [10.209, 6.707, 5.725], [6.208, 11.189, 5.679], [7.845, 8.208, 7.747], [5.574, 5.765, 13.551], [12.364, 1.048, 5.004], [8.621, 2.056, 3.729], [4.574, 4.51, 8.6], [7.428, 4.725, 6.147], [13.334, 9.473, 10.018], [11.498, 10.95, 12.906], [8.713, 3.863, 12.41], [6.832, 0.084, 13.353], [1.74, 2.726, 7.327], [4.762, 11.04, 9.041], [4.292, 13.284, 13.054], [9.374, 12.778, 1.545], [4.112, 0.781, 10.725], [1.226, 2.52, 9.825], [1.871, 2.959, 4.026], [10.005, 4.812, 1.588], [1.899, 13.387, 4.428], [11.567, 10.987, 9.054], [2.272, 0.733, 0.991], [2.06, 5.461, 0.559], [4.995, 6.706, 9.73], [5.246, 9.089, 12.428], [7.965, 5.583, 2.759]], "Se": [[8.054, 1.047, 11.552], [12.393, 2.543, 9.07], [10.338, 9.118, 0.249], [0.48, 8.621, 6.778], [9.286, 4.122, 10.119], [0.424, 11.875, 5.462], [4.093, 11.078, 11.589], [0.289, 4.441, 2.056], [3.731, 8.164, 8.334], [12.944, 0.921, 12.591], [3.105, 1.233, 5.963], [5.394, 13.604, 8.853], [10.125, 11.476, 10.978], [2.281, 11.12, 1.588], [4.241, 5.351, 1.797], [12.497, 9.776, 3.232], [10.943, 2.599, 3.585], [2.141, 7.537, 3.551], [1.822, 0.217, 10.386], [6.351, 3.683, 12.634], [9.092, 0.968, 8.515], [11.662, 12.582, 0.961], [7.231, 10.654, 3.53], [7.92, 11.642, 0.074], [9.383, 6.074, 13.185], [13.576, 3.168, 5.851], [12.398, 6.197, 4.677], [3.767, 3.26, 10.489], [2.396, 3.022, 13.472], [6.457, 3.301, 7.812], [9.755, 4.555, 6.685], [4.27, 1.541, 2.334], [7.398, 9.079, 11.365], [12.519, 13.117, 8.498], [2.839, 4.858, 6.999], [5.509, 9.205, 1.077], [2.41, 11.551, 8.438]]}}, "run_times": ["melt and quench on a learned NEP in LAMMPS, and an anneal on PET-MAD-S 1.6, 6 runs (100 atoms): 1,616 to 1,730 s each on 4 vCPUs (AMD EPYC).", "r²SCAN+rVV10 relaxation in VASP, 6 runs (100 atoms): 776 to 1,259 s each on 16 vCPUs (AMD EPYC, Intel Xeon).", "r²SCAN response to a field in VASP, 4 runs (100 atoms): 1,705 to 5,195 s each on 16 vCPUs (AMD EPYC, Intel Xeon).", "r²SCAN+rVV10 force constants in VASP, 4 runs (100 atoms): 353 to 937 s each on 16 vCPUs (AMD EPYC, Intel Xeon).", "r²SCAN+rVV10 elastic constants in VASP, 5 runs (100 atoms): 860 to 1,208 s each on 16 vCPUs (AMD EPYC, Intel Xeon).", "HSE06 levels in VASP, 4 runs (100 atoms): 171 to 210 s each on 16 vCPUs (AMD EPYC).", "r²SCAN optical spectrum in VASP, 4 runs (100 atoms): 552 to 599 s each on 16 vCPUs (AMD EPYC).", "r²SCAN+rVV10 elastic constants in VASP, with no result: 1,540 s on 16 vCPUs (AMD EPYC)."]}